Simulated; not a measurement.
{"formula": "Cs10PdP4S16", "space_group": "P4_2/mmc", "property": "barrier to an ion's migration", "of": {"ion": "Cs", "charge": 1, "mechanism": "vacancy", "path": "the easiest"}, "method": {"name": "HSE06 in a supercell, on paths from nudged elastic bands in the learned potential PET-MAD", "program": "The DFT code, with UPET 0.3.1 and ASE 3.30 for the paths", "known_error": "In our tests on 21 barriers of charged defects in insulators, nearly all of them vacancies, HSE06 missed the measured one by 0.16 eV on average and was too low in 17, where r²SCAN missed by 0.13 eV."}, "notes": ["The barrier is the least energy, above the lowest form of one isolated vacancy, at which the hops that were found join into an endless path. The energy to make the vacancy, its binding to other defects, and zero-point motion are left out.", "The supercell has 124 atoms and repeats every 17.4 Å, with the crystal's lattice held. The vacancy is made by removing Cs⁺, against a uniform background charge, so no polaron goes with it. The lattice is r²SCAN+rVV10's, and HSE06's own could give another barrier. Nothing is added to HSE06 for the dispersion forces that the ground state's method has. The potential has no notion of charge, so its own energies may be those of another charge.", "The potential's own figures and the size corrections come from structures that the learned potential PET-MAD relaxed and DFT didn't. The potential was trained on r²SCAN, and has no notion of charge.", "Each energy has its own size correction, for the strain between the defect and its periodic copies, which the potential finds in a cell of 248 atoms. The nearest copies lie hardly farther off in the larger cell, so it shows only part of the strain.", "HSE06 samples the supercell's whole zone with one special k-point.", "An element's sites are numbered in the order in which the structure lists them.", "The search follows a limited number of forms and hops, and can miss a lower path.", "Fixed settings of the search for hops, unless a run says otherwise: BFGS relaxes the defect's forms to 0.015 eV/Å or for 150 steps, whichever comes first. Each hop is first relaxed halfway along, in up to 5 of the roomiest ways past the atoms in between. Only hops that may bear on a barrier, and a few more, get a band, by one of those ways. Another way gets one only if its middle lies below that band's top, so a lower way can be missed. A band starts with 5 to 9 images between its ends, and has springs of 1 eV/Å² and the improved tangent. FIRE moves it to 0.3 eV/Å or for 25 steps, and then, with its top image climbing and looser limits for the others, to 0.04 eV/Å or for 80 steps. A band that passes a resting place is split there. A top image that hasn't settled is then moved on its own, by BFGS. A hop is given up if its ends relax to other places, if over 0.12 eV/Å is left on its top image, or if an atom jumps over 2.2 Å between images. In a larger cell BFGS relaxes each form and saddle to 0.01 eV/Å or for 110 steps, with a saddle kept from moving along its unstable mode, or along its band if none is found. It counts as lost there if its fastest atom's distance to one of its 4 nearest neighbours changes by over 0.3 Å. Any band still running 120 minutes into the search is stopped, and so is any relaxation at 180 minutes.", "Fixed settings of the denser bands in PET-MAD: up to 12 hops that still have no saddle, and may decide the easiest path or the barrier that was asked for, get such bands from two starts, and keep the lower. Those have 7 to 35 images between their ends, whatever number the run has set, and springs of 5 eV/Å². FIRE moves them whole for up to 250 steps, and only then do their top images climb, by BFGS. They are given up 220 minutes into the search, and in this potential the search's other two limits on time are 180 minutes longer than usual.", "Fixed settings of DFT's correction of a hop: it takes up to 10 quasi-Newton steps, which start from the potential's force constants and move no atom over 0.2 Å. They end once the next is predicted to change the energy by under 0.02 eV, or 0.06 after the last that is allowed, and that change is added. A saddle whose first forces reach 0.15 eV/Å (rms) is also tested by a step off it, if any step is left. HSE06 takes its own such steps after the semilocal functional's, from that one's geometry and force constants wherever it has settled the cell.", "The remaining notes are on the crystal's structure and ground state.", "The gap in r²SCAN+rVV10 is typically 20 to 30% too narrow, by our tests."], "caution": "Some of these results are doubtful; see the notes after them.", "values": {"barrier_eV": 0.54, "path_crosses_the_crystal": "along c", "hops_calculated_in_DFT": [{"between": "Cs3 and Cs4", "length_Å": 4.45, "saddle_above_the_lowest_form_eV": 0.54}, {"between": "Cs2 and Cs4", "length_Å": 4.57, "saddle_above_the_lowest_form_eV": 0.6}], "neighbours_of_the_moving_ion": {"at_the_limiting_saddle": "4 S at 3.26 to 3.62 Å and 2 P at 3.84 to 4.39 Å", "nearest_other_atom_there": "S at 4.04 Å", "nearest_S_there_had_they_not_moved": "2.73 to 3.77 Å", "nearest_S_when_it_is_on_its_lattice_site": "8 at 3.48 to 3.73 Å"}, "size_correction_in_the_barrier_eV": 0.01, "by_the_learned_potential_alone": {"barrier_eV": 0.64, "energies_along_the_limiting_hop_without_size_correction_eV": [0.18, 0.26, 0.41, 0.54, 0.63, 0.58, 0.45, 0.33, 0.26], "limiting_hop_bows_by_Å": 0.3}}, "structure": {"cell": {"a": 13.364, "c": 11.067}, "sites": [["Cs", "4i", 0, 0.5, 0.2967], ["Cs", "4j", 0.1631, 0, 0], ["Cs", "4m", 0.347, 0.5, 0], ["Cs", "8n", 0.256, 0.256, 0.25], ["Pd", "2c", 0, 0.5, 0], ["P", "4k", 0.2394, 0.5, 0.5], ["P", "4l", 0.2632, 0, 0.5], ["S", "8o", 0, 0.1797, 0.151], ["S", "8p", 0.5, 0.3255, 0.1528], ["S", "8q", 0.116, 0.3688, 0], ["S", "8q", 0.3737, 0.1512, 0]], "relaxed_in": "r²SCAN+rVV10", "starting_structure": "a guess, made by putting other elements into another crystal's structure, and relaxing or resizing it with learned potentials"}, "ground_state": {"method": "r²SCAN+rVV10", "program": "dft", "energy_above_hull_meV_per_atom": 0, "magnetic_order": "none"}, "notes_on_the_results": {"notes": ["As the potential relaxes it, without DFT, the vacancy is lowest at Cs2. It is 0.19 eV higher at Cs3, 0.27 eV higher at Cs4 and 0.31 eV higher at Cs1.", "For comparison, r²SCAN+rVV10 by the DFT code puts the limiting saddle 0.62 eV above the same form of the vacancy, with the same correction for the cell's size, where HSE06 has 0.54. r²SCAN+rVV10's forces were already small for the vacancy and the saddle, which it left as the potential had relaxed them.", "On the vacancy as the potential had relaxed it, HSE06 found forces of 0.13 eV/Å (rms), and took 1 step, which moved atoms by up to 0.06 Å. On the saddle as the potential had relaxed it, HSE06 found forces of 0.13 eV/Å (rms), and took 1 step, which moved atoms by up to 0.06 Å.", "Of 13 candidate hops, the potential has a finished band for 7. With no correction for the cell's size, it has the limiting hop's top at 0.63 eV. The lowest hops that this calculation left to the potential are one from Cs2 to Cs2, of 4.36 Å along a, with its top at 0.38 eV; one from Cs3 to Cs3, of 4.09 Å along a, at 0.42 eV; one from Cs4 to Cs1, of 4.75 Å, at 1.04 eV. Those with no finished band include one from Cs2 to Cs2, of 6.33 Å, whose roughly relaxed middle lies at 1.52 eV.", "HSE06's barrier was sought only for the easiest path. In the semilocal functional, the easiest path takes 0.62 eV, and joining hops into one network in all three directions takes 0.68 eV, by a calculation that rests partly on structures which only the potential relaxed.", "To the potential this lattice is squeezed, with a mean pressure of 0.8 GPa, which can shift its own values.", "In the supercell the potential has 0.63 eV for the saddle that limits its own easiest path, and on the same structures, with no atom moved, a second potential, PET-OMat, has 0.53 eV."]}, "run_times": {"this_property": ["HSE06 single point (62 atoms, 1 k-point): 19 s on 16 vCPUs (Intel Xeon).", "HSE06 single point, 6 runs (123 atoms, 1 k-point, charged cell): 3.3 to 4.7 min each on 32 vCPUs (Intel Xeon), summing to 24 min.", "r²SCAN+rVV10 single point (62 atoms, 1 k-point): 30 s on 4 vCPUs (Intel Xeon).", "r²SCAN+rVV10 single point, 3 runs (123 atoms, 1 k-point, charged cell): 40 to 54 s each on 16 vCPUs (Intel Xeon), summing to 2.4 min.", "The learned potential PET-MAD, relaxations and nudged elastic bands for a vacancy's hops, then single points of the smaller cell in PET-OMat (123 atoms, at least 7 paths, minima and saddles relaxed again with 247 atoms): 21 min on 16 vCPUs (AMD EPYC).", "The learned potential PET-MAD, finite-difference Hessian to precondition DFT's steps, 3 runs (123 atoms): 82 to 98 s each on 4 vCPUs (Intel Xeon), summing to 4.6 min.", "Together these used 19 vCPU-hours."]}}